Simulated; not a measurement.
{"formula": "CuZnF4", "space_group": "Cmmm", "property": "magnetic ground state among collinear orders", "method": {"name": "r²SCAN+U (U = 3 eV on Cu)", "program": "dft", "known_error": "It can choose the wrong order, or give one to a crystal that really has none, and on three antiferromagnets of divalent Cu in our tests, r²SCAN with a U made the strongest coupling 1.3 to 1.9 times the measured one. Its competing phases and elements may have used any of our builds. Put on one zero, their energies agreed within 0.13 meV per atom in nine of ten, but about one magnetic run in fifty ended in another state."}, "notes": ["The moments are spins alone, and a site's is that within a sphere whose radius is about 0.4 of its atom's shortest bond.", "A label such as F2 counts that element's sites, in the structure's order.", "In our tests on five chlorides and bromides, the gap in r²SCAN with a U was up to 1.5 eV too narrow. We have tested no fluoride, whose gap may be several eV too narrow."], "caution": "Some of these results are doubtful; see the notes after them.", "values": {"magnetic_order": "antiferromagnetic", "kind_of_order_is_decided_in_this_method": true, "net_moment_μB_per_formula_unit": 0.0, "site_moments_μB": {"Cu": [0.82, -0.82], "F2": [0.04, -0.04]}, "list_of_orders": [{"order": "the ground state's order (spins opposed in none of the Cu–Cu pairs at 3.22 Å and half at 4.59 Å)", "energy_meV_per_magnetic_atom": -2.0}, {"order": "spins opposed in half of the Cu–Cu pairs at 3.22 Å and half at 4.59 Å", "energy_meV_per_magnetic_atom": -1.9}, {"order": "spins opposed in all of the Cu–Cu pairs at 3.22 Å and half at 4.59 Å", "energy_meV_per_magnetic_atom": -1.7}, {"order": "spins opposed in none of the Cu–Cu pairs at 3.22 Å and all at 4.59 Å", "energy_meV_per_magnetic_atom": -1.4}, {"order": "parallel spins", "energy_meV_per_magnetic_atom": 0}]}, "structure": {"cell": {"a": 6.573, "b": 6.41, "c": 3.222}, "sites": [["Cu", "2a", 0, 0, 0], ["Zn", "2c", 0.5, 0, 0.5], ["F", "4h", 0.2018, 0, 0.5], ["F", "4i", 0, 0.2961, 0]], "relaxed_in": "r²SCAN+U (U = 3 eV on Cu)", "starting_structure": "a calculated one from the Open Quantum Materials Database"}, "ground_state": {"method": "r²SCAN+U", "program": "dft", "energy_above_hull_meV_per_atom": 14}, "notes_on_the_results": {"notes": ["By their coarse meshes of k-points, the list's energies can be several meV off.", "Spins are parallel out to 3.22 Å, and opposed in half of the Cu–Cu pairs at 4.59 Å and in half at 5.61 Å. The spins form alternating (110) layers, 4.6 Å apart.", "This is the lowest state found from eight collinear starts. The list's distances and energies, per Cu, are from rougher runs with fewer k-points, on the structure relaxed from parallel spins. With the full k-points, and relaxed only where that promised a gain, this state lies 2.0 meV per Cu below parallel spins. Relaxing this order promised next to no gain, so its structure is the one to which the parallel start relaxed. The list leaves out further states, from −0.8 up.", "The electrons with a U may settle in several states, and this is the lowest that a search found in this cell."]}}